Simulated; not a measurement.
{"formula": "K2SnBr6", "space_group": "P2_1/c", "property": "effective masses", "method": {"name": "r²SCAN+rVV10 without spin–orbit coupling or phonons, as the bare bands' conductivity masses, averaged over each edge's carriers at 300 K", "program": "The DFT code and BoltzTraP2 26.3.1", "known_error": "We have no test on bands as narrow as its holes', whose masses depend strongly on the functional, and whose real carriers often hop as small polarons, while in our tests the electrons' masses of 12 semiconductors were 8% off HSE06's."}, "notes": ["A carrier's mass is the harmonic mean over directions.", "The distance to the next band is the least at one k-point, among the states within 0.1 eV of the edge.", "Spin–orbit coupling on its heavy atoms can change the masses markedly.", "Spin–orbit coupling splits a degenerate valence top, and can make the holes' density-of-states mass lighter.", "Coordinates of k are in the reciprocal axes of the conventional cell.", "The remaining notes are on the crystal's structure and ground state.", "The gap of a halide in r²SCAN+rVV10 is typically 25 to 35% too narrow, by our tests."], "values": {"electron_mass_mₑ": 0.66, "electron_masses_by_direction_mₑ": {"along b": 0.61, "at 8° from the normal to the ab plane": 0.62, "at 8° from a": 0.76}, "electron_density_of_states_mass_mₑ": 0.62, "effective_density_of_conduction_states_at_300_K_per_cm3": 1.2e+19, "conduction_bottom_at": "Γ", "distance_to_the_next_conduction_band_eV": 0.67, "hole_mass_mₑ": 3.5, "hole_masses_by_direction_mₑ": {"at 11° from c": 2.4, "along b": 4.3, "at 11° from the normal to the bc plane": 4.6}, "hole_density_of_states_mass_mₑ": 7.3, "effective_density_of_valence_states_at_300_K_per_cm3": 5e+20, "valence_top_at": "zone-boundary point k = (0.5, 0.5, −0.5)", "distance_to_the_next_valence_band_eV": 0.0}, "structure": {"cell": {"a": 7.323, "b": 7.514, "c": 12.715, "beta": 124.64}, "sites": [["K", "4e", 0.2707, 0.0627, 0.7513], ["Sn", "2a", 0, 0, 0], ["Br", "4e", 0.1777, 0.0023, 0.2458], ["Br", "4e", 0.2286, 0.7123, 0.0296], ["Br", "4e", 0.3253, 0.2001, 0.0362]], "relaxed_in": "r²SCAN+rVV10", "starting_structure": "a calculated one from the Materials Project"}, "ground_state": {"method": "r²SCAN+rVV10", "program": "dft", "energy_above_hull_meV_per_atom": 0, "magnetic_order": "none"}, "notes_on_the_results": {"notes": ["The valence band comes within 0.02 eV of its top at Γ too.", "Two bands meet at the valence top."]}, "run_times": {"this_property": ["r²SCAN+rVV10 single point with band energies, 6 runs (18 atoms, 24 k-points): from 11 s (bands at 24 k-points) to 39 s (bands at 320 k-points) on 16 vCPUs (AMD EPYC), summing to 2.6 min.", "r²SCAN+rVV10 single point with band energies (18 atoms, 24 k-points, bands at 1 k-point): 14 s on 4 vCPUs (AMD EPYC).", "BoltzTraP2, band interpolation and Boltzmann transport (18 atoms, 13 bands, 507 irreducible k-points): 14 s on 4 vCPUs (Intel Xeon).", "Together these used 44 vCPU-minutes."]}}